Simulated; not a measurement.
{"formula": "NaBrO3", "space_group": "P2_13", "property": "sound speeds, the Debye temperature, and rough estimates of the thermal conductivity", "method": {"name": "Christoffel's equation for sound, starting from the crystal as relaxed in vdW-DF3-opt2", "program": "VASP 6.6.1", "run_in": "vdW-DF3-opt2", "by_quantity": ["Debye temperature, longitudinal speed of sound, transverse speed of sound: vdW-DF3-opt2, from the elastic constants"], "in_general": "The elastic constants, from strained cells in the ground state's own method, give the speeds and the Debye temperature. Cahill's model gives the conductivity of a glass, and Slack's formula a rough one for the crystal, with no scattering calculated and the anharmonicity guessed from Poisson's ratio. In our test on 51 measured crystals, with r²SCAN's elastic constants, Slack's was typically off by a factor of 2.6, either way. The ground state's own program gives the stresses. Our own scripts fit the elastic constants to them, and apply the published formulas."}, "values": {"longitudinal_sound_speed_of_a_polycrystal_in_km/s": 4.17, "shear_sound_speed_of_a_polycrystal_in_km/s": 2.4, "Debye_mean_of_the_sound_speeds_in_km/s": 2.66, "highest_sound_speed_in_any_direction_in_km/s": 4.35, "lowest_sound_speed_in_any_direction_in_km/s": 2.26, "acoustic_impedance_of_a_polycrystal_in_MRayl": 14.2, "Debye_temperature_from_the_elastic_constants_in_K": 323, "least_lattice_thermal_conductivity_at_300_K_by_Cahill's_model_in_W/(m_K)": 0.77, "lattice_thermal_conductivity_at_300_K_by_Slack's_formula_in_W/(m_K)": 1.6}, "structure": {"cell": {"a": 6.658}, "sites": [["Na", "4a", 0.0774, 0.0774, 0.0774], ["Br", "4a", 0.4031, 0.4031, 0.4031], ["O", "12b", 0.0084, 0.2175, 0.4001]], "relaxed_in": "vdW-DF3-opt2", "starting_structure": "a measured one from the Crystallography Open Database"}, "notes_on_the_results": {"notes": ["Sound, from the elastic constants by VASP's vdW-DF3-opt2: in a polycrystal 4.17 km/s lengthwise and 2.40 in shear, from a bulk modulus of 33.0 GPa, a shear modulus of 19.6 GPa and a density of 3.40 g/cm³. Its acoustic impedance is 14.2 MRayl.", "The three waves' speeds in km/s are 4.35, 2.26 and 2.26 along a. Over all directions they range from 2.26 to 4.35.", "Debye temperature: 323 K, from a mean speed of 2.66 km/s, which is over the single crystal's directions and weights the slowest waves most.", "Cahill's model gives 0.77 W/(m K) at 300 K for the conductivity that its lattice would have as a glass, which is roughly the least that it could have.", "Slack's formula gives 1.6 W/(m K) at 300 K, for 20 atoms in the primitive cell and a Grüneisen parameter of 1.51, which is only guessed from Poisson's ratio, 0.25. No scattering of phonons was calculated."]}, "run_times": {"this_calculation": ["The learned potential PET-OMat, finite-difference Hessian to precondition DFT's relaxation, 3 runs (20 atoms): 10 to 12 s each on 4 vCPUs (AMD EPYC), summing to 32 s.", "VASP, vdW-DF3-opt2 relaxation in a fixed cell for the elastic constants, 3 runs (20 atoms, 54 k-points): from 80 s (2 steps) to 4.0 min (4 steps) on 32 vCPUs (AMD EPYC), summing to 8.2 min.", "Together these used 4.4 vCPU-hours."]}}